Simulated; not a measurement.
{"material": "amorphous SiO₂/largely crystalline HfO₂ with an oxide layer of 75% Li and 25% Ba", "family": "dipole layers between amorphous silica and largely crystalline hafnia", "design": {"dopant": "Li", "codopant": "Ba", "share": 25}, "added_cations_1e14_per_cm2": {"Ba": 1.81, "Li": 5.44}, "method": "Learned potentials made this structure. NEP89 quenched the two films, and PET-MAD relaxed them, and then, with every mass set to 25 u, melted the middle of the stack at 5000 K, held it at 3200 K for 4.5 ps, cooled it to 1400 K in 9 ps and then to 100 K, and relaxed it. r²SCAN at 500 eV (PAW, Γ point, dipole correction) then relaxed it for up to 12 steps, towards 0.12 eV/Å. Atoms tagged 0 stayed where the potentials put them, and those tagged 2 moved as one body. The undoped stacks' and crystalline oxides' values were calculated beforehand in the DFT code, with the same PAW files. A threshold shift is the vacuum step of a blank, which is the same stack with a layer of HfO₂, less this stack's.", "check_against_measurements": "This method missed its check: for six elements, differences between mean shifts were 0.32 V off, where 0.25 was allowed and predicting no change gives 0.44. That supports a large change's direction, and not its size. The other quantities are unchecked. No measured shift was compared for Ba. No measured shift was compared for Li.", "limits": "There is no silicon channel, gate metal or fixed charge, and the layer was put at the interface by hand. The potentials have no explicit long-range electrostatics. PET-MAD's energies favour large dipoles more than r²SCAN's do, so it probably exaggerates differences between layers. The slab's free faces can set its gap. The melt's height is fixed by an assumed volume for each oxide, which the added thickness mostly repeats.", "note": "This is one small glass. Its step scatters from glass to glass by 0.6 to 1.2 V, depending on the layer, so only the mean of many is a prediction. A state's shares are as the DFT code divides it among the atoms, and another division would give other shares.", "zero_of_the_shifts": "The blank only adds HfO₂ to HfO₂, which should shift nothing, yet its vacuum step lies 0.26 ± 0.05 V from that of the stack with no layer, for an unknown cause. So the zero of these shifts is unsure by about that much, and those from the blank were mostly more negative than the measured ones.", "threshold_shift_of_all_cells_V": {"mean": -1.077, "standard_error": 0.077, "cells": 126, "mean_from_the_stack_with_no_layer": -0.805}, "r2SCAN": {"vacuum_step_hafnia_less_silica_eV": -0.611, "slab_gap_eV": 4.333, "highest_filled_state_shares": {"Si": 0.04, "O": 0.94, "Hf": 0.0, "Ba": 0.01, "Li": 0.01}, "lowest_empty_state_shares": {"Si": 0.22, "O": 0.69, "Hf": 0.01, "Ba": 0.03, "Li": 0.05}, "threshold_shift_V": -1.23, "largest_force_left_eV_per_angstrom": 0.101, "dopants": {"Ba": {"effective_coordination_number": 5.87, "oxygen_bond_angstrom": 2.778, "share_of_its_oxygens_on_Si": 0.75, "share_of_its_oxygens_on_Hf": 0.33}, "Li": {"effective_coordination_number": 3.21, "oxygen_bond_angstrom": 1.948, "share_of_its_oxygens_on_Si": 0.76, "share_of_its_oxygens_on_Hf": 0.47}}, "Si_O_Si_bridges": 41, "oxygens_on_one_Si": 14, "O_O_bonds": 0}, "structure_from_the_learned_potentials": {"cell_angstrom": [10.5, 10.5, 28.0], "elements": "Si O O O O Si Si O O O Si O Si O O Si Si O Si Si O O O O O O O Si O O Si O O O O O O O Si O Si Si O O Si O Si O O O O Si O O O O Si O O O Si O O Si O O Si O O Si Si Si O O O O Hf O O Hf Hf O O O O O Hf O O O O O Hf O O O Hf O O O O O O Hf O O Hf Hf Hf O O O O O Hf O O Hf Hf Hf O O Hf O O Hf O O O O Hf Hf O O Hf O Hf O Hf Hf O Hf Hf O Ba Li O Li O O O Li Li Li Ba Li O", "tags": "1111101001001000110101010100110100111100100110101001001000011110010110111121112112111211121211222122111121221212211111122222212121221122221222221111111111111", "positions_angstrom": [[4.894, 1.97, 10.859], [7.561, 9.542, 12.003], [2.565, 7.102, 12.434], [0.615, 8.15, 11.238], [5.987, 6.69, 13.86], [1.683, 9.349, 5.984], [9.857, 7.78, 10.277], [3.358, 4.165, 8.58], [4.925, 0.256, 5.742], [9.104, 9.216, 10.008], [9.61, 0.079, 6.168], [5.833, 0.377, 8.208], [2.176, 3.746, 15.263], [0.012, 7.313, 8.86], [5.95, 8.423, 5.412], [5.747, 9.278, 8.478], [7.788, 2.556, 10.001], [2.469, 4.476, 12.415], [7.364, 8.308, 6.256], [5.462, 1.454, 15.757], [2.105, 6.207, 7.827], [6.863, 8.767, 15.195], [8.967, 1.576, 5.99], [1.666, 1.897, 11.717], [4.511, 8.769, 7.533], [5.718, 8.892, 10.099], [7.072, 8.589, 7.84], [4.584, 9.181, 5.939], [8.425, 3.85, 10.613], [4.209, 2.647, 12.178], [1.116, 0.447, 8.289], [6.118, 2.787, 10.199], [8.209, 4.13, 6.68], [3.106, 8.949, 5.261], [0.754, 8.065, 14.022], [4.129, 8.279, 15.21], [5.351, 0.549, 11.451], [6.036, 1.683, 14.312], [8.014, 2.541, 6.912], [8.266, 6.064, 8.581], [8.758, 10.284, 11.159], [0.682, 6.831, 7.456], [0.907, 7.991, 6.377], [10.117, 0.205, 11.952], [5.989, 9.571, 11.606], [1.533, 2.036, 8.274], [2.646, 2.871, 12.555], [8.243, 2.182, 8.484], [1.462, 5.417, 10.28], [2.145, 10.183, 7.296], [6.48, 2.259, 6.505], [1.164, 0.36, 11.448], [10.131, 0.107, 7.726], [10.202, 5.732, 6.8], [6.37, 0.64, 16.85], [7.892, 6.78, 6.087], [8.597, 5.654, 7.031], [3.987, 2.076, 7.314], [8.492, 9.428, 5.849], [9.002, 6.717, 11.095], [2.53, 5.807, 11.508], [3.735, 6.007, 10.331], [8.065, 1.156, 10.746], [5.31, 1.259, 6.946], [0.48, 10.253, 5.29], [3.661, 1.855, 9.83], [3.064, 2.584, 8.512], [1.26, 0.04, 9.857], [5.244, 9.048, 12.944], [2.675, 5.5, 9.147], [5.557, 8.138, 14.379], [1.426, 8.312, 12.62], [1.873, 0.148, 17.029], [5.339, 2.802, 16.757], [2.072, 9.301, 20.925], [9.062, 2.984, 17.044], [7.431, 9.346, 17.152], [5.53, 8.653, 17.431], [9.071, 9.301, 20.924], [3.647, 9.276, 17.028], [2.017, 6.815, 18.652], [3.822, 8.975, 22.738], [3.673, 7.938, 18.7], [2.065, 9.849, 12.377], [0.348, 0.165, 19.101], [2.068, 1.328, 20.724], [0.223, 4.203, 17.336], [0.22, 5.405, 19.071], [2.073, 5.312, 17.355], [5.571, 4.05, 20.924], [7.222, 2.747, 18.709], [9.072, 4.053, 20.927], [5.556, 6.961, 18.645], [7.265, 4.45, 15.252], [3.821, 1.282, 22.678], [0.32, 6.534, 22.688], [3.823, 10.414, 21.207], [9.18, 8.151, 16.891], [7.322, 6.533, 22.683], [2.072, 4.053, 20.922], [9.153, 0.166, 17.128], [7.309, 0.182, 19.08], [3.873, 0.172, 18.831], [5.638, 1.519, 18.643], [0.324, 3.723, 22.737], [7.366, 5.469, 19.03], [5.571, 7.829, 22.314], [0.32, 10.416, 21.208], [7.403, 4.259, 17.191], [7.32, 3.723, 22.739], [0.419, 2.66, 18.691], [0.32, 8.977, 22.737], [9.069, 1.329, 20.727], [3.806, 2.725, 18.795], [3.878, 4.285, 17.457], [3.873, 5.481, 19.13], [0.72, 4.416, 15.27], [9.025, 1.581, 18.563], [9.055, 6.805, 18.619], [9.071, 7.829, 22.314], [9.072, 6.58, 20.73], [3.823, 6.533, 22.686], [5.571, 2.578, 22.313], [5.569, 1.328, 20.727], [0.321, 1.283, 22.68], [2.118, 1.514, 18.57], [7.32, 8.974, 22.738], [2.181, 2.838, 16.687], [5.569, 6.576, 20.73], [7.41, 7.973, 18.737], [9.071, 2.578, 22.313], [2.07, 7.83, 22.318], [9.103, 5.509, 17.039], [0.292, 7.968, 18.932], [0.322, 5.168, 21.215], [5.572, 9.3, 20.922], [3.822, 5.167, 21.212], [7.322, 1.282, 22.684], [0.267, 9.381, 17.494], [7.322, 5.165, 21.212], [2.07, 6.58, 20.733], [2.072, 2.578, 22.31], [7.323, 10.416, 21.21], [3.821, 3.724, 22.738], [8.727, 6.705, 14.508], [5.496, 5.27, 14.988], [2.331, 2.547, 14.113], [9.496, 5.199, 9.932], [5.537, 5.52, 17.164], [1.888, 8.116, 16.905], [4.11, 0.542, 15.692], [2.378, 1.148, 15.529], [2.228, 7.405, 15.121], [4.766, 0.484, 13.533], [6.697, 5.871, 10.505], [7.261, 3.003, 14.201], [3.559, 4.566, 15.331]]}, "structure_after_r2SCAN": {"cell_angstrom": [10.5, 10.5, 28.0], "elements": "Si O O O O Si Si O O O Si O Si O O Si Si O Si Si O O O O O O O Si O O Si O O O O O O O Si O Si Si O O Si O Si O O O O Si O O O O Si O O O Si O O Si O O Si O O Si Si Si O O O O Hf O O Hf Hf O O O O O Hf O O O O O Hf O O O Hf O O O O O O Hf O O Hf Hf Hf O O O O O Hf O O Hf Hf Hf O O Hf O O Hf O O O O Hf Hf O O Hf O Hf O Hf Hf O Hf Hf O Ba Li O Li O O O Li Li Li Ba Li O", "tags": "1111101001001000110101010100110100111100100110101001001000011110010110111121112112111211121211222122111121221212211111122222212121221122221222221111111111111", "positions_angstrom": [[4.941, 1.962, 10.79], [7.607, 9.571, 11.96], [2.625, 7.119, 12.422], [0.679, 8.159, 11.222], [6.105, 6.622, 13.539], [1.683, 9.349, 5.984], [9.9, 7.812, 10.282], [3.358, 4.165, 8.58], [4.925, 0.256, 5.742], [9.167, 9.253, 9.996], [9.61, 0.079, 6.168], [5.833, 0.377, 8.208], [2.353, 3.702, 15.089], [0.012, 7.313, 8.86], [5.95, 8.423, 5.412], [5.747, 9.278, 8.478], [7.818, 2.588, 9.997], [2.521, 4.485, 12.366], [7.364, 8.308, 6.256], [5.674, 1.405, 15.515], [2.105, 6.207, 7.827], [7.024, 8.616, 14.991], [8.967, 1.576, 5.99], [1.695, 1.935, 11.601], [4.511, 8.769, 7.533], [5.742, 8.87, 10.076], [7.072, 8.589, 7.84], [4.584, 9.181, 5.939], [8.441, 3.883, 10.622], [4.273, 2.692, 12.076], [1.116, 0.447, 8.289], [6.153, 2.792, 10.136], [8.209, 4.13, 6.68], [3.106, 8.949, 5.261], [0.861, 8.124, 14.005], [4.307, 8.123, 15.07], [5.385, 0.542, 11.38], [6.223, 1.635, 14.058], [8.014, 2.541, 6.912], [8.266, 6.064, 8.581], [8.811, 10.322, 11.147], [0.682, 6.831, 7.456], [0.907, 7.991, 6.377], [10.17, 0.223, 11.951], [6.042, 9.58, 11.552], [1.533, 2.036, 8.274], [2.706, 2.876, 12.44], [8.243, 2.182, 8.484], [1.475, 5.437, 10.284], [2.145, 10.183, 7.296], [6.48, 2.259, 6.505], [1.206, 0.384, 11.416], [10.131, 0.107, 7.726], [10.202, 5.732, 6.8], [6.605, 0.602, 16.587], [7.892, 6.78, 6.087], [8.597, 5.654, 7.031], [3.987, 2.076, 7.314], [8.492, 9.428, 5.849], [9.044, 6.756, 11.11], [2.57, 5.83, 11.49], [3.753, 6.034, 10.298], [8.13, 1.203, 10.756], [5.31, 1.259, 6.946], [0.48, 10.253, 5.29], [3.69, 1.82, 9.791], [3.064, 2.584, 8.512], [1.277, 0.016, 9.837], [5.294, 9.025, 12.858], [2.675, 5.5, 9.147], [5.698, 8.031, 14.194], [1.504, 8.353, 12.59], [2.08, 0.097, 16.801], [5.525, 2.743, 16.509], [2.278, 9.257, 20.677], [9.257, 2.923, 16.803], [7.63, 9.288, 16.922], [5.727, 8.643, 17.244], [9.277, 9.257, 20.675], [3.838, 9.215, 16.831], [2.209, 6.768, 18.41], [4.029, 8.931, 22.49], [3.869, 7.89, 18.48], [2.136, 9.886, 12.326], [0.542, 0.118, 18.848], [2.274, 1.285, 20.475], [0.402, 4.15, 17.122], [0.419, 5.364, 18.824], [2.276, 5.251, 17.125], [5.778, 4.006, 20.676], [7.41, 2.703, 18.458], [9.278, 4.009, 20.679], [5.759, 6.918, 18.41], [7.464, 4.397, 15.007], [4.027, 1.238, 22.43], [0.526, 6.49, 22.44], [4.029, 10.37, 20.959], [9.368, 8.092, 16.652], [7.528, 6.489, 22.435], [2.279, 4.009, 20.674], [9.35, 0.114, 16.883], [7.514, 0.137, 18.829], [4.078, 0.132, 18.588], [5.838, 1.464, 18.398], [0.53, 3.679, 22.489], [7.562, 5.424, 18.781], [5.777, 7.785, 22.066], [0.527, 10.372, 20.96], [7.603, 4.21, 16.952], [7.526, 3.68, 22.491], [0.612, 2.612, 18.461], [0.527, 8.933, 22.489], [9.275, 1.286, 20.479], [4.015, 2.685, 18.566], [4.091, 4.24, 17.23], [4.088, 5.442, 18.882], [0.897, 4.368, 15.068], [9.221, 1.522, 18.317], [9.252, 6.763, 18.378], [9.277, 7.786, 22.066], [9.279, 6.537, 20.481], [4.029, 6.489, 22.438], [5.777, 2.534, 22.065], [5.775, 1.284, 20.479], [0.527, 1.239, 22.432], [2.319, 1.472, 18.34], [7.526, 8.93, 22.49], [2.382, 2.789, 16.494], [5.775, 6.532, 20.482], [7.613, 7.929, 18.508], [9.278, 2.534, 22.065], [2.277, 7.786, 22.069], [9.293, 5.455, 16.798], [0.482, 7.926, 18.695], [0.528, 5.124, 20.966], [5.779, 9.256, 20.673], [4.028, 5.123, 20.964], [7.528, 1.238, 22.436], [0.462, 9.324, 17.244], [7.528, 5.121, 20.964], [2.276, 6.537, 20.484], [2.278, 2.534, 22.061], [7.529, 10.372, 20.962], [4.027, 3.68, 22.489], [8.922, 6.646, 14.302], [5.689, 5.182, 14.735], [2.449, 2.47, 13.976], [9.491, 5.237, 9.926], [5.745, 5.48, 16.909], [2.085, 8.054, 16.696], [4.328, 0.474, 15.44], [2.579, 1.095, 15.334], [2.433, 7.295, 14.963], [4.832, 0.437, 13.44], [6.701, 5.919, 10.609], [7.528, 2.904, 13.986], [3.744, 4.502, 15.101]]}, "run_times": ["melt and quench of 2 cells with the learned potential PET-MAD, 64 runs (157 atoms): 1,957 to 4,808 s each on 4 vCPUs (AMD EPYC, Intel Xeon).", "r²SCAN relaxation, 126 runs (157 atoms): 85 to 944 s each on 16 vCPUs (AMD EPYC, Intel Xeon).", "HSE06 single point, 4 runs (157 atoms): 383 to 562 s each on 16 vCPUs (AMD EPYC)."]}